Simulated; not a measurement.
{"formula": "Fe2As3", "space_group": "R-3c", "property": "electric field gradients and quadrupole couplings", "method": {"name": "r²SCAN", "program": "dft", "known_error": "In our tests on 74 crystals, none a known magnet or with a U, 83 quadrupole couplings lay typically 10% from the measured ones, but small ones can be far off, and in four salts with nearly degenerate d orbitals Fe's Mössbauer splittings were mostly 1.6 to 3 times too large."}, "notes": ["The gradients are for atoms at rest. Vzz is the tensor's principal value of largest size. A coupling is the size of eQVzz/h, for the isotope's tabulated quadrupole moment Q (Stone, IAEA, INDC(NDS)-0833, 2021).", "The gradients are those of the magnetic state, whose order, uneven filling of the orbitals or slight distortion can give a site a gradient or an asymmetry that the structure's symmetry forbids. Where it makes a site's atoms differ, the largest is given. An NQR line leaves out the hyperfine field of that order, which would split it.", "The remaining notes are on the crystal's structure and ground state.", "r²SCAN puts the magnetic metals Cr, Fe and Co too low in energy beside many of their compounds, so one that has been made can seem unstable, most of all where that element is among its competing phases.", "r²SCAN can give a metal moments that are too large, or that the real one lacks, and can choose the wrong order."], "caution": "Some of these results are doubtful; see the notes after them.", "structure": {"cell": {"a": 5.979, "c": 15.41}, "sites": [["Fe", "12c", 0, 0, 0.1644], ["As", "18e", 0.3426, 0, 0.25]], "relaxed_in": "r²SCAN", "starting_structure": "a guess, made by putting other elements into a known structure and scaling its cell"}, "values": {"sites": {"Fe": {"Vzz_1e21_V_per_m2": 1.35, "asymmetry": 0.0}, "As": {"Vzz_1e21_V_per_m2": 16.4, "asymmetry": 0.41, "Vzz_axis": "at 85° to its shortest bond (to Fe)", "isotope": "75As", "quadrupole_coupling_size_MHz": 123, "highest_NQR_line_MHz": 63.2}}}, "ground_state": {"method": "r²SCAN", "program": "dft", "energy_above_hull_meV_per_atom": 110, "magnetic_order": "antiferromagnetic"}, "notes_on_the_results": {"notes": ["By Löwdin's projections, As's p orbital along the axis of Vzz holds 1.06 electrons, and the two across it 1.24 each on average. These counts move charge from anions to cations, so they compare only between sites with like neighbours, and to about 0.03 electron. In our tests an imbalance of under 0.2 electron followed the gradient poorly.", "At Fe, a coarser mesh of k-points may change the gradient by up to a quarter, or by 0.04 × 10²¹ V/m² where it is small."]}, "run_times": {"this_property": ["r²SCAN single point with electric field gradients, 2 runs (10 atoms, spin-polarised): 1.9 min (11×11×11 k-mesh) and 2.5 min (14×14×14 k-mesh) on 16 vCPUs (AMD EPYC).", "r²SCAN single point (10 atoms, 9×9×9 k-mesh, spin-polarised): 50 s on 16 vCPUs (AMD EPYC).", "Together these used 83 vCPU-minutes."]}}